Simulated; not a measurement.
{"material": "amorphous Hf₆₆Si₂₅Al₉ oxide", "nominal_atomic_percent": {"Al": 3.05, "Hf": 22.34, "O": 66.16, "Si": 8.46}, "how_its_cells_were_made": "The learned potential PET-MAD-S 1.6 cooled 6 melts of about 100 atoms (starting temperature 4100 to 4500 K) at 91 to 99 K/ps, with its pressure corrected to DFT's, to 45% of their starting temperature, and then to 300 K in a few ps. VASP, in r²SCAN+rVV10 without spin, then relaxed each glass's atoms and volume at 0 K. Springs kept the hot anions from pairing. So fast a quench leaves more disorder than a real glass has, and the composition may really crystallise or unmix.", "cell": "Number 5 of 6. One cell's values scatter about the glass's.", "atoms_in_the_cell": {"Al": 4, "Hf": 22, "O": 66, "Si": 8}, "structure": {"method": "A learned potential's quench, last relaxed in r²SCAN+rVV10 by our DFT code.", "cubic_cell_side_angstrom": 10.889, "positions_angstrom": {"Al": [[3.53, 0.9, 3.99], [9.98, 0.85, 10.79], [1.11, 0.33, 8.34], [9.37, 0.43, 2.96]], "Hf": [[6.46, 6.09, 3.4], [3.23, 5.91, 4.58], [9.36, 8.4, 9.6], [1.03, 4.17, 1.81], [9.31, 6.42, 1.37], [1.64, 3.03, 4.69], [9.04, 3.91, 4.23], [7.35, 9.04, 1.17], [6.54, 8.54, 7.87], [5.86, 0.76, 1.83], [0.15, 4.67, 7.01], [1.86, 2.88, 9.88], [7.36, 0.61, 9.46], [4.05, 1.64, 7.4], [9.78, 1.04, 5.93], [8.14, 3.52, 0.76], [1.78, 0.42, 1.65], [8.48, 6.42, 6.44], [3.92, 8.82, 2.71], [1.8, 8.2, 7.06], [1.02, 6.08, 9.79], [6.72, 5.81, 9.56]], "O": [[7.36, 10.32, 7.98], [2.48, 4.28, 3.3], [4.9, 6.21, 10.11], [6.42, 3.77, 10.1], [8.52, 4.83, 2.6], [9.92, 10.35, 4.44], [8.68, 8.02, 7.78], [10.58, 8.15, 3.12], [0.47, 8.74, 9.3], [9.21, 1.81, 4.04], [3.75, 0.15, 2.24], [9.25, 8.36, 0.81], [8.13, 1.89, 6.61], [8.03, 10.55, 2.23], [5.93, 4.42, 2.43], [8.67, 1.98, 10.34], [1.83, 9.34, 2.46], [2.68, 7.65, 9.57], [8.92, 7.92, 5.12], [7.31, 2.14, 1.88], [1.99, 4.8, 0.07], [5.78, 9.56, 2.4], [0.04, 3.57, 3.5], [2.18, 10.27, 10.77], [6.45, 10.64, 0.09], [4.82, 7.16, 3.66], [3.82, 3.24, 9.3], [6.95, 3.0, 4.49], [0.92, 6.47, 7.78], [7.46, 5.48, 4.97], [7.28, 7.86, 10.01], [4.89, 2.01, 0.57], [7.49, 7.26, 2.2], [4.72, 10.77, 7.0], [4.84, 2.05, 3.41], [6.05, 8.78, 5.94], [0.51, 1.19, 9.85], [9.99, 5.3, 5.36], [3.16, 7.26, 6.04], [4.14, 8.22, 0.77], [9.24, 5.14, 7.77], [1.81, 1.25, 3.54], [6.69, 6.43, 7.65], [10.08, 6.51, 10.25], [0.57, 8.56, 5.61], [1.82, 2.37, 0.97], [2.2, 9.95, 7.83], [0.04, 2.72, 6.07], [5.56, 2.63, 6.58], [4.94, 8.65, 9.03], [1.24, 7.81, 0.64], [2.39, 7.15, 3.16], [3.18, 1.83, 5.54], [1.94, 4.7, 5.83], [10.55, 0.14, 7.42], [10.14, 3.87, 0.84], [6.42, 0.47, 5.12], [9.08, 10.37, 10.11], [10.53, 0.58, 1.59], [7.94, 5.47, 0.2], [0.36, 6.12, 2.03], [4.81, 4.61, 4.64], [0.72, 4.18, 8.91], [5.61, 1.54, 9.0], [2.15, 1.76, 8.14], [4.13, 10.14, 4.54]], "Si": [[1.71, 8.83, 10.34], [5.16, 2.72, 10.06], [1.1, 7.75, 2.34], [10.2, 8.71, 4.62], [4.28, 7.71, 10.14], [5.36, 10.19, 5.63], [5.52, 3.49, 3.71], [6.74, 1.96, 5.76]]}}, "density": {"method": "The volume that VASP's r²SCAN+rVV10 gave after the learned potential's quench.", "known_error": "It was 4% from the measured density (root mean square) in 45 oxide glasses and dense films.", "g_per_cm3": 6.84}, "thermal_conductivity": {"method": "Calculated by the harmonic theory of Allen and Feldman, in r²SCAN+rVV10 without spin, by our plane-wave PAW DFT code. That relaxed the cell's atoms again at its volume, to 0.003 eV/Å, and found its force constants by perturbation theory, at 500 eV and Γ. They were interpolated to 4×4×4 wavevectors, with the long-ranged forces of the Born charges. A mode's diffusivity sums its couplings to the others by the heat flux, and we gave that sum's delta function a Gaussian's standard deviation of 1.3 meV, which is four spacings of the lower half of the modes. The modes have Bose–Einstein statistics, and the structure is frozen at every temperature. Anharmonicity, the long free paths of sound waves, any electrons' heat and a film's interfaces are left out.", "known_error": "It usually reads low, and it failed its check on films. For about 55 bulk oxide glasses at room temperature, it gave a median 0.8 of the measured value, and 0.65 to 1.1 for eight in ten. About a quarter of those were measured as diffusivities, which we multiplied by our own heat capacities. For 19 oxide and nitride films the median was 0.8 too, but that range was 0.5 to 1.6, and it predicted the changes between one laboratory's films no better than assuming none. In–Zn and In–Ga–Zn oxides read 0.45 to 0.75, and no oxide of Hf or Zr could be checked. Other temperatures are nearly unchecked, and the cold values can be much lower still, as Si₃N₄'s was at 100 K.", "at_300_k_w_per_m_k": 0.653, "along_x_y_and_z_at_300_k_w_per_m_k": [0.65, 0.697, 0.613], "by_temperature_w_per_m_k": {"100 K": 0.324, "150 K": 0.441, "200 K": 0.532, "250 K": 0.601, "300 K": 0.653, "400 K": 0.722, "500 K": 0.763, "600 K": 0.788}}, "dielectric_response": {"method": "Perturbation theory in r²SCAN+rVV10 by our DFT code, on a shifted 2×2×2 mesh, with the ions' part from the harmonic modes at Γ. One soft mode can dominate that part in a cell.", "known_error": "These weren't themselves checked against measurements. In 356 oxide cells both constants were a median 2% above those of a method in VASP, whose static constant erred by about 25% against measured oxides. That one was 1.6 to 1.8 times too high for five of nine films with much La or Zr, and only 0.4 to 0.6 of the four highest measured constants, those of Nb₂O₅, SrTa₂O₆, LaLuO₃ and a bismuth borate.", "electronic_dielectric_constant": 3.53, "static_dielectric_constant": 13.3, "mean_born_charges_e": {"Al": 2.9, "Hf": 4.74, "O": -2.19, "Si": 3.54}}, "run_times": ["r²SCAN+rVV10 relaxation, perturbation theory with a field and Allen–Feldman sums in our DFT code (100 atoms): 776 s on 16 vCPUs (AMD EPYC)."]}